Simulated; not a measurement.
{"series": "Core levels of the products of the adsorption of oxidants on Ge(100)-(2×1), with one H on each dimer atom", "what_changes": "the oxidant", "about": "These values are gathered from the members' own records, and the series may have further members that aren't given here. A pair of members is compared in the methods that have both. The methods disagree on it if two put it in opposite orders, each by more than any stated margin, and it's otherwise too close to tell if one is within that margin. Signs are counted likewise. A percentage is null where the mean size is within the margin. Agreement between methods doesn't show that they're right.", "quantities": [{"quantity": "O 1s binding energy from the clean face's vacuum level, in eV", "methods_and_checks": ["Plane-wave PAW DFT in VASP 6.6.1, as the difference of total energies with and without a core hole, corrected on a surface for the hole's periodic images. Each functional takes the same structure, which r²SCAN+rVV10 in our DFT code relaxed, mostly from a learned potential's proposal. Each element's binding energies are tied to one measured line, so the functionals' agreement on their size shows little, and it's their changes between members that test them. The runs have a frozen core, and on our test molecules r²SCAN's 2p shifts of Al, Si, P and S were on average 6 to 7% larger than all-electron PySCF's, by up to 0.6 eV, and some metals' were off by as large a share or more. A small shift whose initial- and final-state parts nearly cancel can be off by a larger one. A member with unlike atoms of an element gives the sort that its note names. Unless the quantity names an element, that atom can be of another element from one member to the next, as the one that binds comes first. Outside metals each face has its own zero, its vacuum level, so a change of binding energy between faces includes that of their potentials, and spectra wouldn't show it as it stands. Members can differ in their site and coverage, and their own records have the known errors."], "members": [{"member": "O2", "note": "1s of O in O2, bonded to O, and to Ge of the surface; its own record has a doubt. Its energy was slow to settle, probably as electrons drifted into a level that the hole pulls down, so every functional's value may include some or all of that transfer.", "r²SCAN": 535.88, "HSE06": 535.96, "PBEsol": 535.95}, {"member": "O3", "note": "1s of O in HO3, bonded to O, and to Ge of the surface; its own record has a doubt. Its energy was slow to settle, probably as electrons drifted into a level that the hole pulls down, so every functional's value may include some or all of that transfer. Its values, but for PBEsol's, are from a second start, which stops sooner, with less transfer of electrons, and where a transfer is real the first may be the better.", "r²SCAN": 536.51, "HSE06": 536.56, "PBEsol": 536.54}], "agreement": {"margin": 0.1, "all methods": {"on_each_member's_sign": {"agree": 2, "disagree": 0}, "on_each_pair's_order": {"agree": 1, "disagree": 0}}, "HSE06 against r²SCAN": {"on_each_member's_sign": {"agree": 2, "disagree": 0}, "on_each_pair's_order": {"agree": 1, "disagree": 0}, "mean_difference": 0.065, "mean_absolute_difference_as_percent_of_the_mean_size": 0.0, "mean_absolute_difference_in_changes_between_members_as_percent_of_their_mean_size": 4.8}, "PBEsol against r²SCAN": {"on_each_member's_sign": {"agree": 2, "disagree": 0}, "on_each_pair's_order": {"agree": 1, "disagree": 0}, "mean_difference": 0.05, "mean_absolute_difference_as_percent_of_the_mean_size": 0.0, "mean_absolute_difference_in_changes_between_members_as_percent_of_their_mean_size": 6.3}}}, {"quantity": "shift from the substrate's own line, of a surface atom that the species has changed, in eV", "methods_and_checks": ["Plane-wave PAW DFT in VASP 6.6.1, as the difference of total energies with and without a core hole, corrected on a surface for the hole's periodic images. Each functional takes the same structure, which r²SCAN+rVV10 in our DFT code relaxed, mostly from a learned potential's proposal. Each element's binding energies are tied to one measured line, so the functionals' agreement on their size shows little, and it's their changes between members that test them. The runs have a frozen core, and on our test molecules r²SCAN's 2p shifts of Al, Si, P and S were on average 6 to 7% larger than all-electron PySCF's, by up to 0.6 eV, and some metals' were off by as large a share or more. A small shift whose initial- and final-state parts nearly cancel can be off by a larger one. A member with unlike atoms of an element gives the sort that its note names. Unless the quantity names an element, that atom can be of another element from one member to the next, as the one that binds comes first. Outside metals each face has its own zero, its vacuum level, so a change of binding energy between faces includes that of their potentials, and spectra wouldn't show it as it stands. Members can differ in their site and coverage, and their own records have the known errors."], "members": [{"member": "O2", "note": "3d5/2 of surface Ge bonded to H and 2 Ge, and to O of the species", "r²SCAN": 0.68, "HSE06": 0.7, "PBEsol": 0.6}, {"member": "O3", "note": "3d5/2 of surface Ge bonded to 3 Ge, and to O of the species", "r²SCAN": 0.47, "HSE06": 0.51, "PBEsol": 0.41}], "agreement": {"margin": 0.1, "all methods": {"on_each_member's_sign": {"agree": 2, "disagree": 0}, "on_each_pair's_order": {"agree": 1, "disagree": 0}}, "HSE06 against r²SCAN": {"on_each_member's_sign": {"agree": 2, "disagree": 0}, "on_each_pair's_order": {"agree": 1, "disagree": 0}, "mean_difference": 0.03, "mean_absolute_difference_as_percent_of_the_mean_size": 5.2, "mean_absolute_difference_in_changes_between_members_as_percent_of_their_mean_size": 9.5}, "PBEsol against r²SCAN": {"on_each_member's_sign": {"agree": 2, "disagree": 0}, "on_each_pair's_order": {"agree": 1, "disagree": 0}, "mean_difference": -0.07, "mean_absolute_difference_as_percent_of_the_mean_size": 12.2, "mean_absolute_difference_in_changes_between_members_as_percent_of_their_mean_size": 9.5}}}]}